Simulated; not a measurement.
{"formula": "Ca2In4Bi3", "space_group": "C2/m", "property": "Bader charges", "method": {"name": "r²SCAN+rVV10, with Bader's analysis of the density", "program": "our DFT code", "known_error": "In our tests on over 100 crystals, our DFT code's and VASP's mean charges of an element differed by 0.01 e in the median, and by about 0.3 e at most, in perchlorates, where our DFT code's match a calculation with all the electrons."}, "notes": ["Sites are numbered by element in the order of the structure's list, and are given only where an element's atoms differ by 0.05 e or more.", "A Bader charge is not an oxidation state: in a salt it's usually smaller, and in an alloy it also counts how the atoms share the space.", "Our own script averages the atoms' charges, and gives any maximum of the density on a bond between two like atoms of a non-metal or metalloid to those atoms.", "Electrons between the atoms, as in an electride, count as an atom's unless the density has a maximum there.", "The values leave out spin–orbit coupling."], "structure": {"cell": {"a": 11.863, "b": 4.31, "c": 11.077, "beta": 115.85}, "sites": [["Ca", "4i", 0.3388, 0, 0.773], ["In", "4i", 0.0332, 0, 0.6876], ["In", "4i", 0.3283, 0, 0.0962], ["Bi", "2a", 0, 0, 0], ["Bi", "4i", 0.3519, 0, 0.4761]], "relaxed_in": "r²SCAN+rVV10", "starting_structure": "a calculated one from the Alexandria database"}, "values": {"mean_charges_e": {"Ca": 1.35, "In": -0.14, "Bi": -0.71}, "charges_of_unlike_sites_e": {"In1": -0.08, "In2": -0.2, "Bi1": -0.98, "Bi2": -0.58}, "mean_basin_volumes_Å3": {"Ca": 15.4, "In": 28.4, "Bi": 36.8}}, "ground_state": {"method": "r²SCAN+rVV10", "program": "our DFT code", "energy_above_hull_meV_per_atom": 100, "magnetic_order": "none"}, "run_times": {"this_property": ["Our DFT code, r²SCAN+rVV10 single point with Bader charges (9 atoms, 400 k-points): 23 s on 16 vCPUs (AMD EPYC)."]}}